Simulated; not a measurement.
{"formula": "LaCuSnSe2S", "space_group": "Cmcm", "property": "effective masses", "method": {"name": "r²SCAN without spin–orbit coupling or phonons, as the bare bands' conductivity masses, averaged over each edge's carriers at 300 K", "program": "The DFT code and BoltzTraP2 26.3.1", "known_error": "In our tests against HSE06 with spin–orbit coupling, r²SCAN's mean masses were 8% off for the electrons of 12 semiconductors and 13% off for the holes of nine, which were mostly too light."}, "notes": ["A carrier's mass is the harmonic mean over directions.", "The distance to the next band is the least at one k-point, among the states within 0.1 eV of the edge.", "A density-of-states mass gives the effective density of states at 300 K, and can lie under the conductivity mass where a band isn't parabolic.", "Spin–orbit coupling on its heavy atoms can change the masses markedly.", "Coordinates of k are in the reciprocal axes of the conventional cell.", "The remaining notes are on the crystal's structure and ground state.", "r²SCAN puts Cu's and Ag's filled d levels too high, so such a compound's gap is typically 0.6 to 1.1 eV too narrow, and can close."], "structure": {"cell": {"a": 4.076, "b": 13.313, "c": 10.915}, "sites": [["La", "4a", 0, 0, 0], ["Cu", "4c", 0, 0.4748, 0.25], ["Sn", "4c", 0, 0.7529, 0.25], ["Se", "8f", 0, 0.3504, 0.0823], ["S", "4c", 0, 0.0709, 0.25]], "relaxed_in": "r²SCAN", "starting_structure": "a calculated one from the Open Quantum Materials Database"}, "values": {"electron_mass_mₑ": 0.92, "electron_masses_by_direction_mₑ": {"along a": 0.39, "along c": 2.7, "along b": 2.8}, "electron_density_of_states_mass_mₑ": 1.8, "effective_density_of_conduction_states_at_300_K_per_cm3": 6.3e+19, "conduction_bottom_at": "zone-boundary point k = (0, 1, 0)", "distance_to_the_next_conduction_band_eV": 0.0, "hole_mass_mₑ": 1.4, "hole_masses_by_direction_mₑ": {"along b": 1.0, "along a": 1.2, "along c": 3.1}, "hole_density_of_states_mass_mₑ": 1.2, "effective_density_of_valence_states_at_300_K_per_cm3": 3.4e+19, "valence_top_at": "Γ", "distance_to_the_next_valence_band_eV": 0.04}, "ground_state": {"method": "r²SCAN", "program": "dft", "energy_above_hull_meV_per_atom": 120, "magnetic_order": "none"}, "run_times": {"this_property": ["r²SCAN single point with band energies (12 atoms, 48 k-points, bands at 42 k-points): 16 s on 4 vCPUs (AMD EPYC).", "r²SCAN single point with band energies, 5 runs (12 atoms, 48 k-points): from 17 s (bands at 251 k-points) to 24 s (bands at 193 k-points) on 16 vCPUs (AMD EPYC), summing to 1.7 min.", "BoltzTraP2, band interpolation and Boltzmann transport (12 atoms, 7 bands, 598 irreducible k-points): 16 s on 4 vCPUs (AMD EPYC).", "Together these used 29 vCPU-minutes."]}}